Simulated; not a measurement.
{"series": "P (in place of Al) paired with another guest in Al", "what_changes": "the other guest", "about": "These values are gathered from the members' own records, and the series may have further members that aren't given here. A pair of members is compared in the methods that have both. The methods disagree on it if two put it in opposite orders, each by more than any stated margin, and it's otherwise too close to tell if one is within that margin. Signs are counted likewise. A percentage is null where the mean size is within the margin. Agreement between methods doesn't show that they're right.", "quantities": [{"quantity": "the greatest binding energy among the forms calculated, positive where the two attract, in eV", "methods_and_checks": ["Plane-wave PAW DFT in VASP 6.6.1, at 0 K and with no zero-point energy, in one periodic supercell of the ideal crystal. The learned potential PET-MAD proposed starts, and r²SCAN relaxed them. PBEsol and RPBE are single points on those structures, scaled to each one's own volume, and might themselves prefer others. r²SCAN is corrected to a denser k-mesh, on which the other two ran self-consistently. All three share r²SCAN's correction for elastic images. Against five measured pairs of substitutional metals in Cu and Ag, r²SCAN's mean error is 0.03 eV (29%), and it missed our mark on their differences, so close members may be out of order. It binds six measured pairs with interstitial guests in Nb and Ta 8 to 80% too weakly, which met our mark for two interstitials, and missed it for an interstitial with a substitutional guest. Compounds haven't been checked. In three tests in Al and Cu, a larger cell moved r²SCAN's values by 0.001 to 0.08 eV (2 to 60%)."], "members": [{"member": "O (between the sites)", "note": "r²SCAN's are 3.18 Å apart.", "r²SCAN": 0.125, "PBEsol": 0.088, "RPBE": 0.111}, {"member": "Ti (in place of Al)", "note": "r²SCAN's are 2.57 Å apart.", "r²SCAN": 0.179, "PBEsol": 0.175, "RPBE": 0.168}], "agreement": {"margin": 0.02, "all methods": {"on_each_member's_sign": {"agree": 2, "disagree": 0}, "on_each_pair's_order": {"agree": 1, "disagree": 0}}, "PBEsol against r²SCAN": {"on_each_member's_sign": {"agree": 2, "disagree": 0}, "on_each_pair's_order": {"agree": 1, "disagree": 0}, "mean_difference": -0.0205, "mean_absolute_difference_as_percent_of_the_mean_size": 13.5, "mean_absolute_difference_in_changes_between_members_as_percent_of_their_mean_size": 61.1}, "RPBE against r²SCAN": {"on_each_member's_sign": {"agree": 2, "disagree": 0}, "on_each_pair's_order": {"agree": 1, "disagree": 0}, "mean_difference": -0.0125, "mean_absolute_difference_as_percent_of_the_mean_size": 8.2, "mean_absolute_difference_in_changes_between_members_as_percent_of_their_mean_size": 5.6}}}, {"quantity": "the binding energy of the closest form calculated (r²SCAN's lowest of any within 0.15 Å of the least distance), positive where the two attract, in eV", "methods_and_checks": ["Plane-wave PAW DFT in VASP 6.6.1, at 0 K and with no zero-point energy, in one periodic supercell of the ideal crystal. The learned potential PET-MAD proposed starts, and r²SCAN relaxed them. PBEsol and RPBE are single points on those structures, scaled to each one's own volume, and might themselves prefer others. r²SCAN is corrected to a denser k-mesh, on which the other two ran self-consistently. All three share r²SCAN's correction for elastic images. Against five measured pairs of substitutional metals in Cu and Ag, r²SCAN's mean error is 0.03 eV (29%), and it missed our mark on their differences, so close members may be out of order. It binds six measured pairs with interstitial guests in Nb and Ta 8 to 80% too weakly, which met our mark for two interstitials, and missed it for an interstitial with a substitutional guest. Compounds haven't been checked. In three tests in Al and Cu, a larger cell moved r²SCAN's values by 0.001 to 0.08 eV (2 to 60%)."], "members": [{"member": "O (between the sites)", "note": "r²SCAN's are 2.70 Å apart.", "r²SCAN": -0.267, "PBEsol": -0.303, "RPBE": -0.187}, {"member": "Ti (in place of Al)", "note": "r²SCAN's are 2.57 Å apart.", "r²SCAN": 0.179, "PBEsol": 0.175, "RPBE": 0.168}], "agreement": {"margin": 0.02, "all methods": {"on_each_member's_sign": {"agree": 2, "disagree": 0}, "on_each_pair's_order": {"agree": 1, "disagree": 0}}, "PBEsol against r²SCAN": {"on_each_member's_sign": {"agree": 2, "disagree": 0}, "on_each_pair's_order": {"agree": 1, "disagree": 0}, "mean_difference": -0.02, "mean_absolute_difference_as_percent_of_the_mean_size": 9.0, "mean_absolute_difference_in_changes_between_members_as_percent_of_their_mean_size": 7.2}, "RPBE against r²SCAN": {"on_each_member's_sign": {"agree": 2, "disagree": 0}, "on_each_pair's_order": {"agree": 1, "disagree": 0}, "mean_difference": 0.0345, "mean_absolute_difference_as_percent_of_the_mean_size": 20.4, "mean_absolute_difference_in_changes_between_members_as_percent_of_their_mean_size": 20.4}}}]}